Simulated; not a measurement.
{"formula": "Cu3N", "space_group": "Pm-3m", "property": "the band gap in LAK, TASK, mTASK or HLE17, semilocal stand-ins for a hybrid", "method": {"name": "a meta-GGA made for gaps, starting from the crystal as relaxed in r²SCAN", "program": "VASP 6.6.1", "settings": {"functional": "mTASK"}, "run_in": "mTASK", "in_general": "Each meta-GGA is self-consistent on the ground state's structure and magnetic order, without spin–orbit coupling. In our tests against measured gaps, mean errors for s–p semiconductors and wide-gap insulators were: TASK +0.1 and −0.5 eV, mTASK +0.4 and +0.5, LAK −0.2 and −2.4, HLE17 −0.3 and −1.7, and r²SCAN −0.6 and −2.5. All were low for oxides with empty d shells, and TASK averaged −0.7 in oxides and fluorides. VASP gives the levels, and our own scripts find the band edges. Any check in GPAW calls Libxc through a wrapper of our own for LAK and HLE17, and makes some of its PAW files afresh."}, "values": {"band_gap_in_mTASK_in_eV": 0.27, "excess_of_the_least_direct_gap_over_the_band_gap_in_mTASK_in_eV": 0.61}, "structure": {"cell": {"a": 3.788}, "sites": [["Cu", "3c", 0, 0.5, 0.5], ["N", "1b", 0.5, 0.5, 0.5]], "relaxed_in": "r²SCAN", "starting_structure": "a measured one from the Crystallography Open Database"}, "notes_on_the_results": {"notes": ["Band gap in mTASK, by VASP, on the structure that r²SCAN gave: 0.27 eV, indirect, from R to M. The least direct gap is 0.88 eV, at a point near k = (0.5, 0.5, 0.25). Here k is in the reciprocal axes of the conventional cell.", "Band gap in r²SCAN itself, by our DFT code in the ground state: 0.23 eV, indirect, from R to M."]}, "run_times": {"this_calculation": ["VASP, mTASK ground state and band-edge search (4 atoms, 500 k-points): 47 s on 16 vCPUs (AMD EPYC)."]}}